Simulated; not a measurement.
{"formula": "Cs2Mn(SeO4)2·6H2O", "space_group": "P2_1/c", "property": "band gap and magnetic moments under pressure", "method": {"name": "r²SCAN+U (U = 1.7 eV on Mn), from cells of slightly less and more volume with the shape and atoms relaxed, at 0 K", "program": "dft", "known_error": "In our tests of r²SCAN on nine mostly stiff crystals without moments, the gap's dE/d ln V was on average 1.0 eV from the measured one and its dE/dP 7 meV per GPa, though a soft crystal's error per GPa can be many times that, and those tests say nothing of a magnet's slopes."}, "notes": ["The remaining notes are on the crystal's structure and ground state.", "In our tests on oxides of divalent Mn or Ni, the gap in r²SCAN with a U was mostly too narrow, by up to 1.8 eV.", "r²SCAN+U can choose the wrong magnetic order, or give one to a crystal that really has none."], "caution": "The crystal's structure or ground state is in some doubt; see the notes after the results.", "structure": {"cell": {"a": 6.503, "b": 13.135, "c": 9.563, "beta": 106.27}, "sites": [["Cs", "4e", 0.3517, 0.1476, 0.6358], ["Mn", "2a", 0, 0, 0], ["H", "4e", 0.0141, 0.6837, 0.6546], ["H", "4e", 0.0753, 0.5983, 0.7743], ["H", "4e", 0.0956, 0.1299, 0.2397], ["H", "4e", 0.3176, 0.0979, 0.2121], ["H", "4e", 0.342, 0.5626, 0.4033], ["H", "4e", 0.3207, 0.6399, 0.5215], ["Se", "4e", 0.2597, 0.6431, 0.1002], ["O", "4e", 0.0074, 0.1113, 0.8273], ["O", "4e", 0.0402, 0.6844, 0.1372], ["O", "4e", 0.1656, 0.1123, 0.1647], ["O", "4e", 0.1997, 0.5711, 0.9538], ["O", "4e", 0.299, 0.5677, 0.4935], ["O", "4e", 0.4052, 0.5747, 0.2378], ["O", "4e", 0.4056, 0.7409, 0.0776]], "relaxed_in": "r²SCAN+U (U = 1.7 eV on Mn)", "starting_structure": "a measured one from the Crystallography Open Database"}, "values": {"gap_slope_with_pressure_meV_per_GPa": -97.5, "gap_slope_with_log_volume_eV": 2.24, "least_direct_gap_slope_with_log_volume_eV": 2.09, "log_moment_slope_with_log_volume": 0.0, "hydrostatic_bulk_modulus_GPa": 23.0}, "ground_state": {"method": "r²SCAN+U", "program": "dft", "energy_above_hull_meV_per_atom": 0, "band_gap_eV": 3.18, "magnetic_order": "ferromagnetic", "kind_of_order_is_decided_in_this_method": false}, "notes_on_the_results": {"notes": ["With 2% less and more volume (steps of 0.02 in ln V), and the shape and atoms relaxed, in the same magnetic order, the pressure changes by +0.48 and −0.44 GPa, which is a bulk modulus of 23.0 GPa. Each 1% of volume changes a by 0.35%, b by 0.32% and c by 0.26%, and the angles too.", "The r²SCAN+U gap changes by −43 meV when squeezed and by +47 meV when stretched, so dE/d ln V is 2.24 eV and dE/dP is −97.5 meV per GPa.", "The least direct gap changes by −41 meV when squeezed and by +43 meV when stretched, so its dE/d ln V is 2.09 eV and its dE/dP is −91.0 meV per GPa.", "The integral of the spin density's size, which is 0.16 μB per atom, changes by 0.00% when squeezed and by 0.00% when stretched, so d ln m/d ln V is 0.00. The net moment doesn't change.", "The remaining notes are on the crystal's structure and ground state.", "The magnetic order is undecided, since the lowest states are too close to rank with confidence."]}, "run_times": {"this_property": ["r²SCAN+U relaxation in a fixed cell, 9 runs (62 atoms, 48 k-points, spin-polarised): from 74 s (4 steps) to 3.8 min (6 steps) on 16 vCPUs, summing to 20 min.", "r²SCAN+U single point with band energies, 3 runs (62 atoms, 48 k-points, bands at 35 k-points, spin-polarised): 64 s to 2.8 min each on 16 vCPUs, summing to 5.0 min.", "Together these used 6.7 vCPU-hours."]}}